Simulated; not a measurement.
{"formula": "Pd5Ag2", "space_group": "R-3m", "property": "plasma frequency and Fermi velocity", "method": {"name": "r²SCAN", "program": "The DFT code and BoltzTraP2 26.3.1", "known_error": "In our tests on 28 metals, its plasma frequencies missed the measured ones by 13% in the median and were mostly too high, most of all in the magnets Fe and FeSn, at 1.7 and 2.6 times the measured."}, "notes": ["BoltzTraP2 interpolated the bands from 14663 irreducible k-points. The sums over the Fermi surface are at 300 K, without spin–orbit coupling. The plasma frequency is Drude's, unscreened. All electrons are taken to have one mean free path λ, which isn't calculated. Correlations that make electrons heavier are left out.", "These are the figures of the magnetic order that is given, and can change much with that order."], "caution": "The crystal's structure or ground state is in some doubt; see the notes after the results.", "structure": {"cell": {"a": 4.453, "c": 19.157}, "sites": [["Pd", "3a", 0, 0, 0], ["Pd", "6c", 0, 0, 0.287], ["Pd", "6c", 0, 0, 0.4273], ["Ag", "6c", 0, 0, 0.1425]], "relaxed_in": "r²SCAN", "starting_structure": "a calculated one from the Alexandria database"}, "values": {"plasma_frequency_eV": 4.34, "rms_fermi_velocity_1e5_m_per_s": 3.46, "resistivity_times_mean_free_path_1e-16_ohm_m2": 12.4, "lowest_plasma_frequency_eV": 4.02, "highest_plasma_frequency_eV": 4.91, "resistivity_times_mean_free_path_along_best_axis_1e-16_ohm_m2": 11.9, "resistivity_times_mean_free_path_along_worst_axis_1e-16_ohm_m2": 12.6}, "ground_state": {"method": "r²SCAN", "program": "dft", "energy_above_hull_meV_per_atom": 73, "magnetic_order": "antiferromagnetic", "kind_of_order_is_decided_in_this_method": false}, "notes_on_the_results": {"notes": ["The plasma frequency is 4.02 eV in the ab plane and 4.91 along c, with a root mean square of 4.34. On their own k-mesh, these sums have 0.94 states per eV and atom at the Fermi level.", "The resistivity times λ is 12.6 × 10⁻¹⁶ Ω m² in the ab plane and 11.9 along c, with a harmonic mean of 12.4.", "The remaining notes are on the crystal's structure and ground state.", "Another structure of this formula, one from Alexandria in space group C2/c, lies 39 meV per atom below the crystal.", "The magnetic order is undecided, since the lowest states are too close to rank with confidence. DFT often gives a metal weak moments that the real one lacks, so this one's may not be real."]}, "run_times": {"this_property": ["r²SCAN single point with band energies, 80 runs (14 atoms, 432 k-points, spin-polarised): from 20 s (bands at 334 k-points) to 88 s (bands at 333 k-points) on 16 vCPUs, summing to 52 min.", "BoltzTraP2, band interpolation and Boltzmann transport, 5 runs (14 atoms): from 11 s (20 bands, 49 irreducible k-points) to 44 s (20 bands, 1,909 irreducible k-points) on 4 vCPUs (Intel Xeon), summing to 2.1 min.", "BoltzTraP2, band interpolation and Boltzmann transport, 2 runs (14 atoms, 22 bands): 2.8 min (5,753 irreducible k-points) and 15 min (14,663 irreducible k-points) on 32 vCPUs (AMD EPYC).", "Together these used 24 vCPU-hours."]}}